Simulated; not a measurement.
{"formula": "CaGe2", "space_group": "R-3m", "property": "Raman spectrum", "method": {"name": "harmonic modes at Γ, from force constants by perturbation theory in r²SCAN", "program": "The DFT code, with our own scripts for the modes and their symmetries", "known_error": "In our tests on 8 metals, half of 23 measured Raman lines were met within 2.1%, but three were 13 to 15% off."}, "notes": ["Only a few kinds of bond are examined in naming a mode's motion, so it may also stretch others.", "The lines' areas aren't calculated.", "The k-points can move a metal's low modes far: in our tests a denser mesh raised one by half in one metal, and made a large imaginary one real in another."], "caution": "Some of these results are doubtful; see the notes after them.", "structure": {"cell": {"a": 3.974, "c": 15.719}, "sites": [["Ca", "3a", 0, 0, 0], ["Ge", "6c", 0, 0, 0.2015]], "relaxed_in": "r²SCAN", "starting_structure": "a calculated one from the Materials Project"}, "values": {"lines_allowed_by_symmetry": 2, "strongest_line_cm-1": null, "strongest_line_percent_of_area": null, "strongest_line_efficiency_1e-9_per_cm_per_sr": null, "total_efficiency_1e-9_per_cm_per_sr": null, "lines": [{"frequency_cm-1": 232, "symmetry": "Eg", "kinetic_energy_and_motion": "Ge 100%; stretches Ge–Ge"}, {"frequency_cm-1": 239, "symmetry": "A1g", "kinetic_energy_and_motion": "Ge 100%"}], "optical_modes_by_where_symmetry_allows_them": {"Raman": "A1g + Eg", "infrared": "A2u + Eu"}}, "ground_state": {"method": "r²SCAN", "program": "dft", "energy_above_hull_meV_per_atom": 0, "magnetic_order": "none"}, "notes_on_the_results": {"notes": ["In r²SCAN the crystal has no gap, so any laser would be in resonance.", "A separate calculation of its harmonic spectrum, by frozen waves, found no imaginary mode at its own wavevectors."]}, "run_times": {"this_property": ["r²SCAN DFPT Γ-point phonons with their ground state (3 atoms, 4,000 k-points): 4.4 min on 16 vCPUs (Intel Xeon)."]}}